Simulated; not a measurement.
{"material": "amorphous SiO₂/largely crystalline HfO₂ with an oxide layer of 50% Ac and 50% Tl, at 3.6×10¹⁴ cations/cm²", "family": "thinner and thicker dipole layers between amorphous silica and largely crystalline hafnia", "design": {"dopant": "Ac", "codopant": "Tl", "share": 50, "cations": 4}, "added_cations_1e14_per_cm2": {"Ac": 1.81, "Tl": 1.81}, "method": "Learned potentials made this structure. NEP89 quenched the two films, and PET-MAD relaxed them, and then, with every mass set to 25 u, melted the middle of the stack at 5000 K, held it at 3200 K for 4.5 ps, cooled it to 1400 K in 9 ps and then to 100 K, and relaxed it. r²SCAN at 500 eV (PAW, Γ point, dipole correction) then relaxed it for up to 12 steps, towards 0.12 eV/Å. Atoms tagged 0 stayed where the potentials put them, and those tagged 2 moved as one body. The undoped stacks' and crystalline oxides' values were calculated beforehand in the DFT code, with the same PAW files. A threshold shift is the vacuum step of a blank, which is the same stack with a layer of HfO₂, less this stack's. The blank's layer has as many cations as this one. What HSE06 adds to the blank is taken from a blank with eight. No cell was tested for whether bonds still join the silica to the hafnia.", "check_against_measurements": "At this dose the method failed its check. With La, Al and Y, mean shifts from the blank were 0.165 V off, where predicting no shift gives 0.166, though the three came out in the measured order. From the stack with no layer, which wasn't the check's zero, they were 0.05 V off. The measured values were interpolated or scaled from other doses, and the other elements and quantities are unchecked at this one. No measured shift was compared for Ac. No measured shift was compared for Tl.", "limits": "There is no silicon channel, gate metal or fixed charge, and the layer was put at the interface by hand. The potentials have no explicit long-range electrostatics. PET-MAD's energies favour large dipoles more than r²SCAN's do, so it probably exaggerates differences between layers. The slab's free faces can set its gap. The melt's height is fixed by an assumed volume for each oxide, which the added thickness mostly repeats.", "note": "This is one small glass. Its step scatters from glass to glass by 0.6 to 1.2 V, depending on the layer, so only the mean of many is a prediction. A state's shares are as the DFT code divides it among the atoms, and another division would give other shares.", "zero_of_the_shifts": "The blank only adds HfO₂ to HfO₂, which should shift nothing, yet its vacuum step lies 0.21 ± 0.05 V from that of the stack with no layer, for an unknown cause. So the zero of these shifts is unsure by about that much, and those from the blank were mostly more negative than the measured ones.", "threshold_shift_of_all_cells_V": {"mean": -0.551, "standard_error": 0.073, "cells": 127, "mean_from_the_stack_with_no_layer": -0.332}, "r2SCAN": {"vacuum_step_hafnia_less_silica_eV": -2.154, "slab_gap_eV": 3.557, "highest_filled_state_shares": {"O": 0.94, "Si": 0.03, "Hf": 0.0, "Tl": 0.01, "Ac": 0.01}, "lowest_empty_state_shares": {"O": 0.39, "Si": 0.0, "Hf": 0.6, "Tl": 0.0, "Ac": 0.0}, "threshold_shift_V": 0.692, "largest_force_left_eV_per_angstrom": 0.088, "dopants": {"Ac": {"effective_coordination_number": 5.82, "oxygen_bond_angstrom": 2.538, "share_of_its_oxygens_on_Si": 0.73, "share_of_its_oxygens_on_Hf": 0.36}, "Tl": {"effective_coordination_number": 3.12, "oxygen_bond_angstrom": 2.663, "share_of_its_oxygens_on_Si": 0.75, "share_of_its_oxygens_on_Hf": 0.5}}, "Si_O_Si_bridges": 42, "oxygens_on_one_Si": 12, "O_O_bonds": 0}, "structure_from_the_learned_potentials": {"cell_angstrom": [10.5, 10.5, 28.0], "elements": "O Si O Si O O Si Si O Si O Si O O O O Si O O O O Si Si O O O Si O O O O O Si O O O O Si O O O O Si O O Si Si Si O O O Si O O Si O O O O O O Si Si O O O O O Si Si Si Si O O O O O Hf O Hf O Hf O O O O Hf O O O Hf O O O Hf Hf O O O O O Hf O O O Hf O O O O O Hf Hf Hf Hf Hf Hf O O Hf O O O O Hf Hf O Hf O O Hf O Hf O O O O Hf Hf Hf O O O O O Tl Tl Ac O Ac O O", "tags": "11000111100000111010100001100110101010001001010000001100100111111111110012121112111122121221121111122122122212211212212221221212222211112212121111111111", "positions_angstrom": [[3.226, 0.568, 13.413], [5.783, 0.828, 9.939], [5.775, 4.204, 5.504], [0.482, 7.724, 6.148], [7.397, 4.171, 7.514], [2.881, 3.67, 9.898], [0.838, 7.123, 15.742], [4.618, 7.692, 11.444], [5.149, 0.916, 11.463], [7.151, 4.893, 6.068], [1.87, 5.605, 8.383], [2.647, 4.184, 8.394], [4.549, 8.046, 6.406], [10.038, 4.964, 7.379], [6.594, 2.198, 9.535], [5.981, 6.914, 11.134], [6.609, 6.504, 9.693], [0.224, 9.252, 5.603], [7.762, 7.635, 9.522], [6.677, 8.81, 7.518], [0.39, 6.499, 14.353], [1.114, 0.074, 6.056], [10.056, 5.0, 5.748], [2.691, 8.866, 8.309], [0.391, 0.531, 7.424], [1.106, 5.101, 11.47], [2.003, 3.816, 11.237], [0.072, 7.45, 7.723], [1.223, 1.496, 5.275], [9.954, 6.021, 9.784], [9.065, 2.066, 12.243], [8.544, 4.627, 5.244], [3.525, 9.612, 9.484], [0.797, 4.043, 5.268], [1.0, 2.522, 11.412], [3.434, 2.932, 5.559], [6.865, 10.119, 9.892], [5.918, 7.465, 7.037], [4.088, 4.281, 7.658], [10.306, 6.548, 5.266], [3.713, 5.843, 14.333], [8.363, 1.619, 7.609], [0.286, 5.98, 8.404], [9.425, 3.499, 10.031], [2.669, 10.062, 6.109], [3.995, 5.222, 12.829], [9.507, 0.617, 8.232], [7.537, 9.067, 8.864], [5.611, 6.534, 8.329], [2.092, 7.518, 6.096], [8.942, 9.605, 8.336], [4.738, 3.371, 6.462], [7.423, 5.144, 9.96], [9.9, 1.035, 9.769], [7.131, 2.637, 7.999], [1.788, 3.089, 7.521], [8.885, 5.028, 12.163], [5.706, 2.26, 7.232], [6.842, 6.506, 6.1], [3.564, 6.538, 11.907], [4.531, 0.309, 8.992], [9.918, 2.202, 10.899], [4.842, 6.082, 15.488], [1.821, 6.132, 16.622], [3.001, 3.916, 12.556], [4.334, 8.32, 9.993], [5.366, 7.598, 15.734], [2.854, 10.208, 10.862], [3.93, 10.46, 12.116], [8.945, 4.96, 10.56], [1.808, 2.898, 5.884], [3.081, 8.616, 6.744], [1.762, 7.828, 18.658], [2.08, 8.98, 22.752], [7.077, 0.141, 16.815], [5.581, 8.978, 22.748], [5.307, 2.072, 14.478], [2.247, 4.066, 16.975], [4.119, 5.541, 16.971], [3.831, 2.58, 22.314], [5.584, 2.66, 18.917], [5.7, 4.044, 17.375], [0.236, 4.426, 17.272], [5.841, 4.818, 15.37], [3.834, 4.05, 20.924], [7.333, 4.049, 20.933], [3.891, 1.514, 18.583], [2.089, 6.537, 22.697], [4.028, 8.474, 17.939], [0.33, 4.053, 20.936], [7.33, 2.576, 22.319], [7.024, 8.266, 18.018], [2.208, 0.136, 19.107], [9.08, 6.536, 22.704], [3.584, 6.707, 18.654], [7.329, 1.286, 18.461], [5.501, 0.09, 18.918], [10.105, 7.268, 16.868], [2.181, 5.24, 19.043], [2.084, 3.729, 22.744], [7.335, 1.324, 20.733], [3.6, 1.662, 15.068], [3.839, 6.578, 20.738], [0.323, 1.327, 20.738], [9.127, 5.635, 19.126], [5.583, 5.167, 21.221], [0.328, 9.298, 20.939], [7.334, 6.576, 20.742], [7.135, 2.733, 16.931], [3.829, 9.298, 20.932], [9.079, 3.727, 22.752], [2.162, 9.426, 17.385], [0.266, 1.297, 18.638], [3.832, 7.829, 22.325], [5.677, 9.251, 17.037], [0.33, 7.832, 22.332], [9.081, 5.168, 21.228], [1.621, 8.537, 15.67], [5.582, 1.284, 22.684], [7.331, 7.828, 22.328], [3.83, 1.323, 20.733], [9.039, 0.161, 19.123], [7.333, 9.296, 20.934], [5.582, 6.534, 22.698], [0.434, 6.262, 18.435], [0.329, 2.58, 22.322], [7.427, 5.29, 17.216], [5.582, 10.412, 21.215], [0.333, 6.579, 20.747], [9.079, 8.979, 22.756], [2.079, 10.415, 21.221], [5.578, 3.726, 22.745], [7.362, 6.545, 18.712], [4.042, 2.882, 16.921], [2.072, 3.089, 15.246], [9.19, 2.495, 18.277], [2.079, 1.288, 22.689], [9.079, 10.416, 21.222], [8.828, 3.912, 16.87], [2.084, 5.169, 21.222], [8.887, 3.641, 14.961], [9.077, 1.285, 22.695], [1.974, 2.549, 18.34], [5.545, 5.601, 19.039], [0.589, 0.175, 17.05], [0.775, 7.527, 11.821], [9.22, 9.749, 15.604], [0.246, 4.237, 13.633], [4.576, 8.973, 12.458], [7.004, 3.234, 13.297], [5.456, 4.73, 12.555], [3.73, 0.272, 16.701]]}, "structure_after_r2SCAN": {"cell_angstrom": [10.5, 10.5, 28.0], "elements": "O Si O Si O O Si Si O Si O Si O O O O Si O O O O Si Si O O O Si O O O O O Si O O O O Si O O O O Si O O Si Si Si O O O Si O O Si O O O O O O Si Si O O O O O Si Si Si Si O O O O O Hf O Hf O Hf O O O O Hf O O O Hf O O O Hf Hf O O O O O Hf O O O Hf O O O O O Hf Hf Hf Hf Hf Hf O O Hf O O O O Hf Hf O Hf O O Hf O Hf O O O O Hf Hf Hf O O O O O Tl Tl Ac O Ac O O", "tags": "11000111100000111010100001100110101010001001010000001100100111111111110012121112111122121221121111122122122212211212212221221212222211112212121111111111", "positions_angstrom": [[3.234, 0.365, 13.438], [5.787, 0.78, 9.953], [5.775, 4.204, 5.504], [0.482, 7.724, 6.148], [7.397, 4.171, 7.514], [2.944, 3.673, 9.882], [0.96, 6.602, 15.825], [4.622, 7.565, 11.475], [5.16, 0.853, 11.486], [7.151, 4.893, 6.068], [1.87, 5.605, 8.383], [2.647, 4.184, 8.394], [4.549, 8.046, 6.406], [10.038, 4.964, 7.379], [6.578, 2.155, 9.523], [5.993, 6.828, 11.121], [6.638, 6.467, 9.677], [0.224, 9.252, 5.603], [7.76, 7.627, 9.513], [6.677, 8.81, 7.518], [0.429, 6.066, 14.436], [1.114, 0.074, 6.056], [10.056, 5.0, 5.748], [2.691, 8.866, 8.309], [0.391, 0.531, 7.424], [1.13, 4.998, 11.505], [2.064, 3.759, 11.215], [0.072, 7.45, 7.723], [1.223, 1.496, 5.275], [9.984, 5.971, 9.805], [9.226, 2.007, 12.26], [8.544, 4.627, 5.244], [3.53, 9.515, 9.518], [0.797, 4.043, 5.268], [1.086, 2.436, 11.309], [3.434, 2.932, 5.559], [6.89, 10.091, 9.931], [5.918, 7.465, 7.037], [4.088, 4.281, 7.658], [10.306, 6.548, 5.266], [3.841, 5.517, 14.435], [8.363, 1.619, 7.609], [0.286, 5.98, 8.404], [9.444, 3.439, 10.005], [2.669, 10.062, 6.109], [4.074, 5.037, 12.874], [9.507, 0.617, 8.232], [7.537, 9.067, 8.864], [5.611, 6.534, 8.329], [2.092, 7.518, 6.096], [8.942, 9.605, 8.336], [4.738, 3.371, 6.462], [7.474, 5.119, 9.938], [9.907, 0.976, 9.769], [7.131, 2.637, 7.999], [1.788, 3.089, 7.521], [8.93, 4.88, 12.179], [5.706, 2.26, 7.232], [6.842, 6.506, 6.1], [3.634, 6.406, 12.046], [4.564, 0.188, 9.021], [9.987, 2.156, 10.859], [4.985, 5.62, 15.58], [1.91, 5.554, 16.667], [3.041, 3.779, 12.546], [4.208, 8.15, 10.037], [5.571, 7.112, 15.839], [2.876, 10.134, 10.888], [3.966, 10.35, 12.117], [8.975, 4.896, 10.578], [1.808, 2.898, 5.884], [3.081, 8.616, 6.744], [1.947, 7.264, 18.729], [2.247, 8.406, 22.841], [7.27, -0.402, 16.908], [5.747, 8.404, 22.837], [5.42, 1.654, 14.593], [2.36, 3.541, 17.062], [4.276, 5.078, 17.056], [3.998, 2.006, 22.403], [5.725, 2.111, 19.0], [5.84, 3.512, 17.452], [0.366, 3.87, 17.437], [5.95, 4.329, 15.438], [4.0, 3.476, 21.012], [7.5, 3.475, 21.021], [4.039, 0.973, 18.67], [2.256, 5.963, 22.786], [4.208, 7.931, 18.041], [0.497, 3.479, 21.025], [7.497, 2.002, 22.408], [7.154, 7.729, 18.168], [2.369, -0.439, 19.208], [9.247, 5.962, 22.793], [3.756, 6.175, 18.758], [7.505, 0.73, 18.535], [5.668, -0.461, 19.015], [10.258, 6.764, 16.995], [2.353, 4.703, 19.126], [2.251, 3.155, 22.833], [7.501, 0.75, 20.822], [3.731, 1.214, 15.174], [4.006, 6.004, 20.827], [0.49, 0.753, 20.827], [9.274, 5.07, 19.221], [5.75, 4.593, 21.309], [0.495, 8.724, 21.027], [7.5, 6.002, 20.83], [7.28, 2.212, 17.046], [3.996, 8.724, 21.02], [9.245, 3.153, 22.841], [2.347, 8.873, 17.469], [0.43, 0.716, 18.719], [3.999, 7.255, 22.414], [5.854, 8.728, 17.14], [0.497, 7.258, 22.421], [9.247, 4.594, 21.317], [1.805, 7.982, 15.774], [5.749, 0.71, 22.773], [7.498, 7.254, 22.417], [3.996, 0.749, 20.821], [9.2, -0.417, 19.228], [7.5, 8.722, 21.023], [5.749, 5.96, 22.787], [0.581, 5.714, 18.518], [0.496, 2.006, 22.411], [7.568, 4.765, 17.284], [5.748, 9.838, 21.304], [0.5, 6.005, 20.835], [9.245, 8.405, 22.845], [2.246, 9.841, 21.31], [5.745, 3.152, 22.834], [7.511, 5.992, 18.795], [4.156, 2.39, 17.048], [2.205, 2.641, 15.319], [9.36, 1.88, 18.296], [2.246, 0.714, 22.778], [9.246, 9.842, 21.311], [8.971, 3.378, 16.958], [2.25, 4.595, 21.311], [9.014, 3.185, 15.062], [9.244, 0.711, 22.784], [2.111, 1.977, 18.432], [5.712, 5.024, 19.136], [0.752, -0.405, 17.141], [0.723, 7.321, 12.049], [9.422, 9.195, 15.621], [0.303, 3.796, 13.614], [4.647, 8.879, 12.447], [7.06, 3.005, 13.376], [5.533, 4.545, 12.584], [3.89, -0.245, 16.796]]}, "run_times": ["melt and quench of 2 cells with the learned potential PET-MAD, 64 runs (152 atoms): 2,760 to 8,044 s each on 4 vCPUs (AMD EPYC).", "r²SCAN relaxation, 127 runs (152 atoms): 263 to 1,882 s each on 16 vCPUs (AMD EPYC, Intel Xeon).", "HSE06 single point, 4 runs (152 atoms): 665 to 1,235 s each on 16 vCPUs (AMD EPYC, Intel Xeon)."]}